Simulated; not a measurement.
{"formula": "Fe2MnSb", "space_group": "Fm-3m", "property": "relaxed structure and formation energy", "method": {"name": "r²SCAN", "program": "dft", "known_error": "On magnetic metals in our tests, it missed measured formation enthalpies by 0.08 eV per atom and volumes by 2% on average. Its competing phases and elements may have used any of our builds. Put on one zero, their energies agreed within 0.13 meV per atom in nine of ten, but about one magnetic run in fifty ended in another state."}, "notes": ["A learned potential took the relaxation's first steps, and DFT finished it. No distortion of lower symmetry was looked for, except any that an order of spins or orbitals brings, so the crystal may be unstable against one.", "The values with spin–orbit coupling rest on a further run, with no atom moved and the spins started along c. All the others leave it out.", "The hull is built from a list of measured and predicted phases of these elements, in the same method. Most of those were relaxed by a learned potential and then loosely by DFT, which in a few left the potential's cell as it was.", "In our tests the cohesive energies of 22 transition metals missed by 0.4 eV per atom on average, and a compound carries its elements' errors in proportion.", "The states at the Fermi level are averaged over about 0.1 eV.", "Our list of phases has no other structure of this formula, so none was compared.", "r²SCAN puts the magnetic metals Cr, Fe and Co too low in energy beside many of their compounds, so one that has been made can seem unstable, most of all where that element is among its competing phases. In our tests, the formation energies of CoSb, Co₂P, Zr₂Co, HfCo₂, FeGe, FeSi and Cr₃Si lay about 0.1 to 0.2 eV per atom above measured ones, but those of Pt's alloys with Cr or Fe (CrPt₃, FePt, FePt₃ and Fe₃Pt) lay about as far below.", "A non-collinear magnetic order, of which none was calculated, may be lower.", "r²SCAN can give a metal moments that are too large, or that the real one lacks, and can choose the wrong order."], "caution": "Some of these results are doubtful; see the notes after them.", "values": {"formation_energy_eV_per_atom": 0.165, "energy_above_hull_meV_per_atom": 282, "cohesive_energy_eV_per_atom": 3.61, "band_gap_eV": 0.0, "states_at_fermi_level_per_eV_per_atom": 0.67, "unenhanced_sommerfeld_coefficient_mJ_per_K2_per_mol_of_atoms": 1.58, "density_g_per_cm3": 8.59, "volume_Å3_per_atom": 13.94, "magnetic_order": "antiferromagnetic", "kind_of_order_is_decided_in_this_method": true, "net_moment_μB_per_formula_unit": 0.0, "formation_energy_with_spin_orbit_eV_per_atom": 0.168, "band_gap_with_spin_orbit_eV": 0.0, "states_at_fermi_level_with_spin_orbit_per_eV_per_atom": 0.67, "dimensions_of_bonding": 3, "is_polar": false, "nearest_neighbours_Å": {"Fe–Mn": 2.63, "Fe–Sb": 2.63}, "neighbours": {"Fe": "4 Mn at 2.63 Å, 4 Sb at 2.63 Å and 6 Fe at 3.03 Å", "Mn": "8 Fe at 2.63 Å and 6 Sb at 3.03 Å", "Sb": "8 Fe at 2.63 Å and 6 Mn at 3.03 Å"}, "lowest_mixture_of_other_formulas": [{"formula": "MnSb", "space_group": "P6_3/mmc", "share_of_atoms": 0.5, "formation_energy_eV_per_atom": -0.235, "structure_is_from": "the Materials Project"}, {"formula": "Fe", "share_of_atoms": 0.5}], "energy_above_that_mixture_meV_per_atom": 282}, "structure": {"cell": {"a": 6.064}, "sites": [["Fe", "8c", 0.25, 0.25, 0.25], ["Mn", "4a", 0, 0, 0], ["Sb", "4b", 0.5, 0.5, 0.5]], "relaxed_in": "r²SCAN", "before_relaxation": {"source": "a calculated one from the Alexandria database", "space_group": "Fm-3m", "cell": {"a": 5.942}, "sites": [["Fe", "8c", 0.25, 0.25, 0.25], ["Mn", "4a", 0, 0, 0], ["Sb", "4b", 0.5, 0.5, 0.5]]}}, "notes_on_the_results": {"notes": ["The formation energy is relative to ferromagnetic bcc Fe, antiferromagnetic δ-Mn (lower in r²SCAN than its usual form) and rhombohedral Sb.", "The relaxed crystal is itself among the listed phases, one built by analogy with a form of Co₂MnSb.", "In its magnetic order, a distortion strains the crystal by up to 1.3% and shifts atoms by up to 0.07 Å, which is averaged out in the structure that is given."]}, "run_times": {"relaxation_and_ground_state": ["The learned potential PET-OMat, first guess at the structure, which DFT may not use (4 atoms): 10 s on 4 vCPUs (AMD EPYC).", "r²SCAN single point, 14 runs (spin-polarised): from 5 s (4 atoms, 6×6×6 k-mesh) to 31 s (8 atoms, 768 k-points) on 4 vCPUs (AMD EPYC), summing to 2.7 min.", "r²SCAN relaxation (4 atoms, 9×9×9 k-mesh, spin-polarised, 7 steps): 13 s on 4 vCPUs (AMD EPYC).", "r²SCAN relaxation, 4 runs (spin-polarised): from 9 s (4 atoms, 16×16×16 k-mesh, 5 steps) to 14 s (8 atoms, 360 k-points, 8 steps) on 16 vCPUs (AMD EPYC), summing to 47 s.", "r²SCAN single point, 3 runs (spin-polarised, light settings): from 10 s (4 atoms, 9×9×9 k-mesh) to 28 s (8 atoms, 512 k-points) on 4 vCPUs (AMD EPYC), summing to 49 s.", "r²SCAN single point with band energies (8 atoms, 768 k-points, bands at 193 k-points, spin-polarised): 22 s on 16 vCPUs (AMD EPYC).", "r²SCAN single point with density of states (8 atoms, 245 k-points, 1,960-point k-mesh for the density of states, spin-polarised): 15 s on 16 vCPUs (AMD EPYC).", "r²SCAN+SOC single point with density of states (8 atoms, 245 k-points, 1,960-point k-mesh for the density of states): 26 s on 16 vCPUs (AMD EPYC).", "Together these used 45 vCPU-minutes."]}}